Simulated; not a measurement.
{"material": "amorphous Si₃₆Al₃₁Ti₁₇Na₁₆ oxide", "family": "silicate glasses and oxynitrides", "design": {"base": "Si", "second": "Ti", "second_percent": 17, "third": "Na", "third_percent": 16, "fourth": "Al", "fourth_percent": 31, "nitrogen": 0}, "nominal_atomic_percent": {"Al": 11.9, "Na": 6.14, "O": 61.61, "Si": 13.82, "Ti": 6.53}, "method": "One cell of this glass, which learned potentials quenched from the melt and DFT then relaxed. One cell's values scatter about the glass's. Springs kept the hot anions from pairing. So fast a quench leaves more disorder than a real glass has, and the composition may really crystallise or unmix. VASP then calculated the cells in r²SCAN+rVV10 at one k-point, without spin. A cell counts as relaxed if no force is over 0.15 eV/Å. A learned potential proposes how the ions follow a strain or a field, and directions in which it slides are pinned. That can leave one cell's modulus a fifth too high. The moduli are Voigt's averages, an upper bound. Neighbours are counted within 1.32 times the cation's usual distance to its three nearest anions, and their means are over the cations. The mean bond length averages each kind of bond's median. The formation energy is from the elements' crystals and molecules, whose runs had their own cutoff and k-meshes, with no correction. The electrons' responses are plain r²SCAN's. The spectrum is of independent electrons on a finer mesh, with the empty bands raised by HSE06's shift. Tauc's line is fitted where α is 30,000 to 200,000 per cm, and no gap is given where it ends well below the cells' lowest transitions. The index is at 633 nm, from ε∞ in a finite field, with that spectrum's dispersion.", "check_against_measurements": {"summary": "Against measurements on dense films and bulk glasses of oxides and oxynitrides, this method's mean error, and its root-mean-square error in a change, were: density 1% low and 5% (45 cases); Young's modulus 18% low and 21% (29 cases); index 1% high and 3% (34 cases); dielectric constant κ 3% low and 37% (76 cases); Tauc gap 13% low and 23% (31 cases, and 1 with no value). Over amorphous materials of all sorts, they were 1% high and 2% for 50 bond lengths, and 1% high and 13% for 53 coordination numbers. No formation energy or thermal conductivity was compared.", "properties": {"density": {"bar": "met", "least_change_taken_as_resolved": "12%"}, "Young's modulus": {"bar": "missed, with an error in a change of 21% (23% among films), against a bar of 11% and 64% for predicting no change", "least_change_taken_as_resolved": "26%"}, "refractive index": {"bar": "missed, with an error in a change of 4.1% among films, against a bar of 3.5% and 19% for predicting no change", "least_change_taken_as_resolved": "7%"}, "dielectric constant κ": {"bar": "missed, with an error in a change of 37% (45% among films), against a bar of 15% and 90% for predicting no change", "least_change_taken_as_resolved": "45%"}, "Tauc gap": {"bar": "missed, with an error in a change of 23%, against a bar of 9% and 39% for predicting no change", "least_change_taken_as_resolved": "26%"}, "mean bond length": {"bar": "missed, with an error in a change of 2.7% among films, against a bar of 2% and 22% for predicting no change", "least_change_taken_as_resolved": "4%"}, "mean coordination number": {"bar": "missed, with an error in a change of 13% (15% among films), against a bar of 10% and 69% for predicting no change", "least_change_taken_as_resolved": "17%"}}}, "atoms_in_the_cell": {"Al": 12, "Na": 6, "O": 61, "Si": 14, "Ti": 6}, "density_g_per_cm3": 2.652, "youngs_modulus_gpa": 78.424, "mean_coordination": 4.368, "mean_bond_length_angstrom": 1.874, "formation_energy_ev_per_atom": -3.021, "static_dielectric_constant": 6.738, "refractive_index": 1.63, "tauc_gap_ev": 4.765, "bulk_modulus_gpa": 52.636, "shear_modulus_gpa": 31.328, "electronic_dielectric_constant": 2.6, "hse06_gap_between_levels_at_gamma_ev": 5.019, "failures": [], "structure_from_the_learned_potential": {"cubic_cell_side_angstrom": 10.992, "positions_angstrom": {"Al": [[8.2, 3.53, 0.939], [8.885, 9.161, 9.633], [3.682, 5.238, 5.468], [1.045, 10.603, 5.592], [4.781, 6.078, 0.574], [9.401, 2.127, 9.612], [9.895, 5.502, 1.861], [0.973, 5.35, 4.11], [10.828, 8.301, 0.778], [0.203, 2.663, 1.114], [5.582, 0.48, 8.175], [0.266, 6.791, 6.632]], "Na": [[7.308, 4.604, 4.16], [4.3, 2.808, 10.073], [9.983, 2.055, 4.875], [4.578, 0.103, 2.655], [4.807, 2.583, 5.731], [5.862, 8.481, 10.223]], "O": [[8.373, 10.247, 10.918], [1.629, 1.342, 9.226], [9.043, 10.856, 3.11], [4.722, 9.121, 4.383], [10.653, 10.463, 6.547], [9.892, 0.706, 8.823], [6.178, 10.933, 9.739], [2.441, 7.989, 2.885], [1.514, 7.943, 0.437], [1.811, 3.203, 1.527], [4.245, 0.736, 4.767], [0.48, 0.256, 4.055], [3.067, 5.867, 1.401], [4.162, 7.872, 0.684], [9.841, 3.719, 1.617], [8.394, 5.872, 2.648], [6.178, 7.533, 6.06], [4.008, 1.141, 8.556], [8.562, 9.678, 8.008], [2.3, 0.3, 6.71], [8.648, 1.04, 6.558], [8.253, 2.043, 10.957], [2.695, 4.839, 3.914], [6.282, 7.105, 3.536], [9.593, 5.664, 8.92], [6.397, 6.599, 1.009], [2.35, 3.939, 9.404], [10.892, 9.396, 2.093], [0.389, 5.721, 2.595], [5.149, 10.242, 7.032], [9.96, 6.675, 0.493], [3.461, 6.94, 5.147], [8.106, 8.42, 2.098], [5.46, 4.961, 5.382], [8.082, 7.597, 9.904], [8.16, 4.927, 10.909], [7.264, 9.392, 4.346], [8.151, 3.564, 6.018], [0.587, 3.078, 7.623], [2.424, 7.062, 9.215], [4.406, 2.875, 2.973], [10.932, 2.898, 10.265], [9.697, 6.037, 6.312], [0.461, 4.053, 5.191], [7.039, 5.6, 7.541], [7.03, 3.334, 2.22], [0.936, 6.989, 4.93], [2.402, 9.911, 8.97], [4.566, 5.619, 9.875], [5.526, 1.719, 0.778], [4.338, 5.907, 7.279], [4.797, 4.253, 1.048], [8.633, 3.103, 8.357], [6.691, 10.634, 1.965], [1.389, 5.541, 7.206], [6.372, 1.924, 7.462], [10.589, 8.897, 10.113], [10.881, 1.071, 1.637], [2.183, 9.303, 5.179], [2.935, 3.799, 6.295], [0.532, 8.128, 7.678]], "Si": [[5.82, 6.044, 6.583], [2.341, 7.843, 4.49], [7.866, 2.366, 7.074], [2.6, 0.398, 8.33], [1.355, 4.044, 6.552], [8.857, 6.228, 10.253], [6.076, 8.3, 4.631], [7.797, 9.846, 2.869], [10.644, 10.862, 2.693], [9.451, 10.902, 7.479], [2.759, 7.5, 1.369], [5.518, 2.961, 1.785], [7.29, 7.002, 2.262], [1.184, 2.87, 9.136]], "Ti": [[1.301, 8.494, 9.231], [3.13, 4.132, 2.251], [8.742, 5.008, 7.393], [3.211, 5.577, 8.757], [7.076, 0.422, 0.234], [4.0, 10.324, 5.651]]}}, "structure_relaxed_by_dft": {"cubic_cell_side_angstrom": 10.986, "positions_angstrom": {"Al": [[8.19, 3.525, 0.943], [8.88, 9.158, 9.625], [3.688, 5.239, 5.471], [1.044, 10.605, 5.584], [4.774, 6.072, 0.571], [9.402, 2.124, 9.611], [9.892, 5.503, 1.865], [0.978, 5.339, 4.104], [10.814, 8.292, 0.774], [0.195, 2.669, 1.113], [5.581, 0.494, 8.156], [0.267, 6.79, 6.627]], "Na": [[7.319, 4.587, 4.162], [4.452, 2.909, 9.971], [9.981, 2.051, 4.887], [4.543, 0.105, 2.629], [4.796, 2.566, 5.681], [5.916, 8.492, 10.337]], "O": [[8.374, 10.234, 10.926], [1.615, 1.309, 9.235], [9.029, 10.86, 3.098], [4.703, 9.11, 4.375], [10.636, 10.48, 6.524], [9.875, 0.702, 8.815], [6.205, 10.948, 9.709], [2.442, 7.98, 2.885], [1.503, 7.934, 0.439], [1.791, 3.22, 1.542], [4.152, 0.729, 4.736], [0.475, 0.258, 4.047], [3.061, 5.856, 1.393], [4.156, 7.866, 0.683], [9.832, 3.724, 1.617], [8.393, 5.871, 2.653], [6.176, 7.535, 6.067], [4.007, 1.135, 8.563], [8.557, 9.659, 7.996], [2.289, 0.283, 6.725], [8.618, 1.04, 6.558], [8.26, 2.038, 10.957], [2.704, 4.841, 3.915], [6.276, 7.104, 3.545], [9.604, 5.653, 8.919], [6.389, 6.604, 1.011], [2.367, 3.913, 9.395], [10.884, 9.393, 2.084], [0.393, 5.733, 2.593], [5.153, 10.268, 6.997], [9.948, 6.669, 0.495], [3.455, 6.94, 5.166], [8.094, 8.421, 2.104], [5.466, 4.961, 5.386], [8.081, 7.593, 9.902], [8.142, 4.916, 10.898], [7.248, 9.405, 4.346], [8.165, 3.573, 6.016], [0.599, 3.054, 7.62], [2.402, 7.032, 9.233], [4.394, 2.842, 2.956], [10.933, 2.892, 10.261], [9.692, 6.045, 6.297], [0.466, 4.038, 5.183], [7.043, 5.596, 7.555], [7.032, 3.322, 2.236], [0.94, 6.974, 4.929], [2.427, 9.88, 8.978], [4.569, 5.582, 9.868], [5.543, 1.745, 0.734], [4.334, 5.911, 7.283], [4.81, 4.269, 1.075], [8.626, 3.102, 8.363], [6.667, 10.637, 1.957], [1.375, 5.53, 7.204], [6.35, 1.955, 7.459], [10.582, 8.885, 10.101], [10.873, 1.074, 1.627], [2.164, 9.298, 5.172], [2.94, 3.795, 6.294], [0.538, 8.136, 7.665]], "Si": [[5.822, 6.043, 6.595], [2.34, 7.838, 4.491], [7.856, 2.38, 7.075], [2.603, 0.381, 8.341], [1.356, 4.03, 6.552], [8.849, 6.217, 10.246], [6.068, 8.303, 4.636], [7.779, 9.851, 2.864], [10.632, 10.861, 2.685], [9.434, 10.895, 7.467], [2.749, 7.489, 1.366], [5.522, 2.958, 1.782], [7.283, 6.999, 2.269], [1.194, 2.847, 9.139]], "Ti": [[1.297, 8.479, 9.228], [3.127, 4.126, 2.254], [8.752, 5.015, 7.387], [3.203, 5.563, 8.758], [7.077, 0.429, 0.226], [3.975, 10.311, 5.64]]}}, "run_times": ["melt and quench on the learned potential PET-MAD-S 1.6 (with VASP's single points, to correct its pressure), 6 runs (98 to 102 atoms): 4,505 to 8,507 s each on 4 vCPUs (AMD EPYC, Intel Xeon).", "r²SCAN+rVV10 relaxation in VASP, 6 runs (98 to 102 atoms): 326 to 1,844 s each on 16 vCPUs (AMD EPYC, Intel Xeon).", "r²SCAN response to a field in VASP, 4 runs (99 to 102 atoms): 1,094 to 2,241 s each on 16 vCPUs (AMD EPYC).", "r²SCAN+rVV10 force constants in VASP, 4 runs (99 to 102 atoms): 861 to 1,335 s each on 16 vCPUs (AMD EPYC, Intel Xeon).", "r²SCAN+rVV10 elastic constants in VASP, with no result, 2 runs: 1,458 to 2,288 s each on 16 vCPUs (AMD EPYC).", "HSE06 levels in VASP, 4 runs (99 to 102 atoms): 120 to 251 s each on 16 vCPUs (AMD EPYC, Intel Xeon).", "r²SCAN optical spectrum in VASP, 4 runs (99 to 102 atoms): 546 to 739 s each on 16 vCPUs (AMD EPYC).", "r²SCAN+rVV10 elastic constants in VASP, 4 runs (98 to 102 atoms): 1,355 to 2,308 s each on 16 vCPUs (AMD EPYC)."]}